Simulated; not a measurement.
{"material": "monolayer WSe₂ on Pb(100)", "family": "contacts to monolayer semiconductors", "design": {"channel": "WSe2", "contact": "Pb", "face": "(100)"}, "system": "monolayer WSe₂ on Pb(100)", "channel": "WSe₂", "contact": "Pb", "contact_structure": "fcc", "contact_face": "(100)", "method": "One unstrained sheet on a slab of the contact, relaxed in r²SCAN+rVV10 by our DFT code, with 0.1 eV of Gaussian smearing, from a structure that the learned potential PET-MAD had chosen and relaxed. The free sheet's HSE06 band edges, with spin–orbit shifts from r²SCAN in VASP, are placed by the electrostatic potential at the sheet's innermost atoms. The values are the cells' weighted mean.", "check_against_measurements": {"summary": "Against published spectra of 18 monolayers on clean conductors (such as those of Bruix et al.), hole barriers were 0.20 eV off (root mean square, and 0.64 at worst), and the change from one channel to another 0.13 eV off, while three monolayer transistors' electron barriers (Xing et al. and Liu et al.) were 0.16 to 0.63 eV under the calculated ones. The change from one contact to another is much less sure: in those spectra it was 0.23 eV off, no better than predicting no change (0.20), and in devices, mostly of thicker flakes that were calculated as one sheet, it was 0.34 eV off against 0.42, a gain that rests on one laboratory's series, with only 5 of 14 large calculated changes measured at half their size or more. One more measured contact gave no result, as its relaxation didn't settle. A later comparison, with one spectrum each of MoSSe, WSSe, PtTe₂, phosphorene, arsenene and PbI₂ (such as that of Sakano et al.), was worse: their hole barriers were 0.38 eV off (0.73 for phosphorene), and a change of channel 0.41 eV, against 0.73 for predicting none. Beyond those, only the dichalcogenides of Mo and W, PtSe₂, InSe and GaSe were compared. The other properties, the metallic compounds and most of the other contacts weren't.", "properties": {"electron barrier": {"bar": "missed, with an error of 0.23 eV in a change of contact in spectra, against 0.20 for predicting no change, though it met the bar in devices and, over all the spectra, for a change of channel", "least_change_taken_as_resolved": "0.45 eV"}, "hole barrier": {"bar": "missed, with an error of 0.23 eV in a change of contact in spectra, against 0.20 for predicting no change, though it met the bar in devices and, over all the spectra, for a change of channel", "least_change_taken_as_resolved": "0.45 eV"}}, "failed": {"a barrier's change between two contacts, against spectra": "an error in a change of 0.23 eV, against a bar of 0.40 and 0.20 for predicting no change, though it beat that against devices"}}, "limits": "This is an ideal, clean and static contact to an undoped sheet, unlike a metal that is evaporated straight onto one. The free sheet's edges are moved rigidly, which leaves out the contact's screening of the gap and the mixing of their states. Barriers read from transistors can be far lower. Only pure Fe, Co and Ni have spin, and no charge density wave is looked for, though a contact's free top layer can relax into one. The sheet can shift one thin slab's work function by up to about 0.3 eV.", "definitions": "The electron barrier is the sheet's conduction edge less the Fermi level, and the hole barrier the Fermi level less its valence edge. The spacing is between the two facing planes of atoms. The work of separation parts the two without letting either relax.", "free_sheet": {"structure": "2H", "lattice_A": [3.299, 3.299], "ionisation_energy_eV": 5.229, "electron_affinity_eV": 3.48}, "values": {"electron_barrier_eV": 0.649, "hole_barrier_eV": 1.1, "work_function_of_slab_underside_eV": 3.982, "vacuum_level_change_on_adding_sheet_eV": 0.168, "rigid_work_of_separation_J_per_m2": 0.346, "spacing_between_outer_planes_A": 3.429}, "cells": [{"contact_thickness": "4 planes", "contact_strains": [0.0092, -0.0012], "area_A2": 197.9, "weight": 0.5, "values": {"electron_barrier_eV": 0.686, "hole_barrier_eV": 1.064, "work_function_of_slab_underside_eV": 4.074, "vacuum_level_change_on_adding_sheet_eV": 0.111, "rigid_work_of_separation_J_per_m2": 0.323, "spacing_between_outer_planes_A": 3.49}, "largest_force_eV_per_A": 0.035, "structure_from_learned_potential": {"cell_A": [[-4.948, -8.57, 0.0], [14.844, -14.284, 0.0], [0.0, 0.0, 28.164]], "symbols": ["W", "Se", "Se", "W", "Se", "Se", "W", "Se", "Se", "W", "Se", "Se", "W", "Se", "Se", "W", "Se", "Se", "W", "Se", "Se", "W", "Se", "Se", "W", "Se", "Se", "W", "Se", "Se", "W", "Se", "Se", "W", "Se", "Se", "W", "Se", "Se", "W", "Se", "Se", "W", "Se", "Se", "W", "Se", "Se", "W", "Se", "Se", "W", "Se", "Se", "W", "Se", "Se", "W", "Se", "Se", "W", "Se", "Se", "Pb", "Pb", "Pb", "Pb", "Pb", "Pb", "Pb", "Pb", "Pb", "Pb", "Pb", "Pb", "Pb", "Pb", "Pb", "Pb", "Pb", "Pb", "Pb", "Pb", "Pb", "Pb", "Pb", "Pb", "Pb", "Pb", "Pb", "Pb", "Pb", "Pb", "Pb", "Pb", "Pb", "Pb", "Pb", "Pb", "Pb", "Pb", "Pb", "Pb", "Pb", "Pb", "Pb", "Pb", "Pb", "Pb", "Pb", "Pb", "Pb", "Pb", "Pb", "Pb", "Pb", "Pb", "Pb", "Pb", "Pb", "Pb", "Pb", "Pb", "Pb", "Pb", "Pb", "Pb"], "positions_A": [[6.442, -22.887, 19.493], [6.445, -20.983, 21.161], [6.446, -20.983, 17.833], [4.795, -20.03, 19.497], [4.795, -18.124, 21.16], [4.793, -18.128, 17.834], [3.144, -17.171, 19.495], [3.143, -15.265, 21.155], [3.141, -15.271, 17.822], [1.493, -14.315, 19.488], [1.492, -12.411, 21.153], [1.497, -12.412, 17.819], [13.038, -28.598, 19.494], [13.04, -26.694, 21.155], [13.042, -26.7, 17.821], [11.391, -25.743, 19.488], [11.392, -23.84, 21.154], [11.396, -23.841, 17.82], [9.743, -22.888, 19.489], [9.741, -20.983, 21.156], [9.742, -20.982, 17.827], [8.091, -20.028, 19.492], [8.09, -18.123, 21.156], [8.089, -18.124, 17.826], [6.44, -17.169, 19.489], [6.438, -15.267, 21.154], [6.44, -15.266, 17.82], [4.789, -14.314, 19.485], [4.79, -12.414, 21.157], [4.794, -12.407, 17.825], [3.142, -11.459, 19.49], [3.141, -9.556, 21.162], [3.146, -9.55, 17.837], [14.689, -25.743, 19.485], [14.687, -23.841, 21.156], [14.693, -23.837, 17.823], [13.039, -22.887, 19.488], [13.036, -20.982, 21.157], [13.037, -20.979, 17.832], [11.386, -20.026, 19.491], [11.387, -18.123, 21.156], [11.386, -18.121, 17.829], [9.736, -17.17, 19.489], [9.739, -15.268, 21.156], [9.741, -15.265, 17.827], [8.088, -14.316, 19.491], [8.092, -12.414, 21.162], [8.095, -12.41, 17.836], [6.441, -11.461, 19.497], [6.444, -9.556, 21.164], [6.445, -9.557, 17.843], [4.792, -8.601, 19.5], [4.793, -6.695, 21.161], [4.791, -6.702, 17.834], [16.336, -22.886, 19.495], [16.336, -20.98, 21.161], [16.334, -20.98, 17.84], [14.684, -20.026, 19.495], [14.688, -18.122, 21.157], [14.687, -18.124, 17.831], [13.036, -17.171, 19.491], [13.041, -15.268, 21.157], [13.042, -15.269, 17.826], [0.024, -0.012, 14.425], [-2.478, -4.289, 14.419], [0.928, -3.412, 14.426], [-1.527, -7.677, 14.424], [1.879, -6.8, 14.424], [5.26, -5.88, 14.432], [-0.636, -11.067, 14.436], [2.772, -10.193, 14.427], [6.17, -9.276, 14.424], [3.71, -13.577, 14.432], [7.106, -12.67, 14.421], [10.527, -11.795, 14.421], [4.628, -16.967, 14.423], [8.027, -16.064, 14.421], [11.447, -15.191, 14.424], [8.968, -19.466, 14.425], [12.68, -13.034, 12.082], [10.206, -17.32, 12.082], [-1.237, -2.143, 12.082], [-3.711, -6.428, 12.082], [-0.309, -5.535, 12.082], [3.093, -4.642, 12.082], [-2.783, -9.82, 12.082], [0.618, -8.928, 12.082], [4.02, -8.035, 12.082], [1.546, -12.32, 12.082], [4.948, -11.427, 12.082], [8.35, -10.534, 12.082], [7.422, -7.142, 12.082], [5.876, -14.82, 12.082], [9.278, -13.927, 12.082], [6.804, -18.212, 12.082], [10.515, -11.784, 9.323], [8.041, -16.07, 9.323], [11.443, -15.177, 9.323], [8.968, -19.462, 9.323], [-2.474, -4.285, 9.323], [0.928, -3.392, 9.323], [-4.948, -8.57, 9.323], [-1.546, -7.678, 9.323], [1.856, -6.785, 9.323], [-0.618, -11.07, 9.323], [2.783, -10.177, 9.323], [6.185, -9.285, 9.323], [5.257, -5.892, 9.323], [3.711, -13.57, 9.323], [7.113, -12.677, 9.323], [4.639, -16.962, 9.323], [8.35, -10.534, 7.0], [5.876, -14.82, 7.0], [9.278, -13.927, 7.0], [6.804, -18.212, 7.0], [10.206, -17.32, 7.0], [-1.237, -2.143, 7.0], [12.68, -13.034, 7.0], [-3.711, -6.428, 7.0], [-0.309, -5.535, 7.0], [-2.783, -9.82, 7.0], [0.618, -8.928, 7.0], [4.02, -8.035, 7.0], [3.093, -4.642, 7.0], [1.546, -12.32, 7.0], [4.948, -11.427, 7.0], [2.474, -15.712, 7.0]]}, "structure_after_dft": {"cell_A": [[-4.948, -8.57, 0.0], [14.844, -14.284, 0.0], [0.0, 0.0, 28.164]], "symbols": ["W", "Se", "Se", "W", "Se", "Se", "W", "Se", "Se", "W", "Se", "Se", "W", "Se", "Se", "W", "Se", "Se", "W", "Se", "Se", "W", "Se", "Se", "W", "Se", "Se", "W", "Se", "Se", "W", "Se", "Se", "W", "Se", "Se", "W", "Se", "Se", "W", "Se", "Se", "W", "Se", "Se", "W", "Se", "Se", "W", "Se", "Se", "W", "Se", "Se", "W", "Se", "Se", "W", "Se", "Se", "W", "Se", "Se", "Pb", "Pb", "Pb", "Pb", "Pb", "Pb", "Pb", "Pb", "Pb", "Pb", "Pb", "Pb", "Pb", "Pb", "Pb", "Pb", "Pb", "Pb", "Pb", "Pb", "Pb", "Pb", "Pb", "Pb", "Pb", "Pb", "Pb", "Pb", "Pb", "Pb", "Pb", "Pb", "Pb", "Pb", "Pb", "Pb", "Pb", "Pb", "Pb", "Pb", "Pb", "Pb", "Pb", "Pb", "Pb", "Pb", "Pb", "Pb", "Pb", "Pb", "Pb", "Pb", "Pb", "Pb", "Pb", "Pb", "Pb", "Pb", "Pb", "Pb", "Pb", "Pb", "Pb", "Pb"], "positions_A": [[6.446, -22.886, 19.504], [6.451, -20.982, 21.171], [6.45, -20.982, 17.837], [4.801, -20.03, 19.511], [4.8, -18.121, 21.173], [4.794, -18.128, 17.838], [3.149, -17.17, 19.51], [3.145, -15.261, 21.167], [3.142, -15.269, 17.828], [1.495, -14.313, 19.5], [1.493, -12.408, 21.163], [1.497, -12.408, 17.822], [13.042, -28.597, 19.51], [13.042, -26.688, 21.166], [13.04, -26.698, 17.826], [11.392, -25.741, 19.499], [11.393, -23.836, 21.163], [11.395, -23.836, 17.824], [9.746, -22.884, 19.499], [9.743, -20.98, 21.168], [9.745, -20.977, 17.829], [8.097, -20.026, 19.503], [8.091, -18.12, 21.167], [8.09, -18.12, 17.83], [6.443, -17.168, 19.5], [6.44, -15.263, 21.164], [6.44, -15.262, 17.825], [4.792, -14.311, 19.497], [4.792, -12.412, 21.169], [4.798, -12.402, 17.831], [3.145, -11.457, 19.503], [3.144, -9.557, 21.178], [3.151, -9.545, 17.848], [14.691, -25.74, 19.496], [14.687, -23.839, 21.168], [14.696, -23.83, 17.829], [13.042, -22.882, 19.5], [13.036, -20.98, 21.172], [13.041, -20.971, 17.839], [11.39, -20.024, 19.505], [11.387, -18.118, 21.169], [11.386, -18.118, 17.835], [9.738, -17.166, 19.502], [9.741, -15.264, 21.168], [9.741, -15.262, 17.83], [8.092, -14.313, 19.502], [8.097, -12.414, 21.174], [8.1, -12.405, 17.841], [6.447, -11.46, 19.513], [6.45, -9.554, 21.181], [6.447, -9.555, 17.854], [4.798, -8.601, 19.52], [4.798, -6.69, 21.176], [4.791, -6.704, 17.842], [16.341, -22.884, 19.513], [16.34, -20.977, 21.179], [16.337, -20.979, 17.852], [14.688, -20.025, 19.514], [14.69, -18.116, 21.171], [14.686, -18.126, 17.836], [13.039, -17.169, 19.504], [13.044, -15.265, 21.167], [13.043, -15.267, 17.83], [0.003, -0.004, 14.352], [-2.463, -4.291, 14.339], [0.947, -3.382, 14.34], [-1.548, -7.702, 14.337], [1.864, -6.786, 14.323], [5.262, -5.877, 14.346], [-0.608, -11.08, 14.357], [2.774, -10.189, 14.337], [6.184, -9.28, 14.324], [3.69, -13.562, 14.364], [7.092, -12.691, 14.344], [10.507, -11.779, 14.336], [4.637, -16.938, 14.351], [8.033, -16.068, 14.362], [11.442, -15.182, 14.347], [8.967, -19.464, 14.348], [12.68, -13.034, 12.046], [10.206, -17.32, 12.046], [-1.237, -2.143, 12.046], [-3.711, -6.428, 12.046], [-0.309, -5.535, 12.046], [3.093, -4.642, 12.046], [-2.783, -9.82, 12.046], [0.618, -8.928, 12.046], [4.02, -8.035, 12.046], [1.546, -12.32, 12.046], [4.948, -11.427, 12.046], [8.35, -10.534, 12.046], [7.422, -7.142, 12.046], [5.876, -14.82, 12.046], [9.278, -13.927, 12.046], [6.804, -18.212, 12.046], [10.515, -11.784, 9.344], [8.041, -16.07, 9.344], [11.443, -15.177, 9.344], [8.968, -19.462, 9.344], [-2.474, -4.285, 9.344], [0.928, -3.392, 9.344], [-4.948, -8.57, 9.344], [-1.546, -7.678, 9.344], [1.856, -6.785, 9.344], [-0.618, -11.07, 9.344], [2.783, -10.177, 9.344], [6.185, -9.285, 9.344], [5.257, -5.892, 9.344], [3.711, -13.57, 9.344], [7.113, -12.677, 9.344], [4.639, -16.962, 9.344], [8.35, -10.534, 7.061], [5.876, -14.82, 7.061], [9.278, -13.927, 7.061], [6.804, -18.212, 7.061], [10.206, -17.32, 7.061], [-1.237, -2.143, 7.061], [12.68, -13.034, 7.061], [-3.711, -6.428, 7.061], [-0.309, -5.535, 7.061], [-2.783, -9.82, 7.061], [0.618, -8.928, 7.061], [4.02, -8.035, 7.061], [3.093, -4.642, 7.061], [1.546, -12.32, 7.061], [4.948, -11.427, 7.061], [2.474, -15.712, 7.061]]}}, {"contact_thickness": "5 planes", "contact_strains": [0.0092, -0.0012], "area_A2": 197.9, "weight": 0.5, "values": {"electron_barrier_eV": 0.613, "hole_barrier_eV": 1.136, "work_function_of_slab_underside_eV": 3.89, "vacuum_level_change_on_adding_sheet_eV": 0.226, "rigid_work_of_separation_J_per_m2": 0.369, "spacing_between_outer_planes_A": 3.367}, "largest_force_eV_per_A": 0.029, "structure_from_learned_potential": {"cell_A": [[-4.948, -8.57, 0.0], [14.844, -14.284, 0.0], [0.0, 0.0, 30.524]], "symbols": ["W", "Se", "Se", "W", "Se", "Se", "W", "Se", "Se", "W", "Se", "Se", "W", "Se", "Se", "W", "Se", "Se", "W", "Se", "Se", "W", "Se", "Se", "W", "Se", "Se", "W", "Se", "Se", "W", "Se", "Se", "W", "Se", "Se", "W", "Se", "Se", "W", "Se", "Se", "W", "Se", "Se", "W", "Se", "Se", "W", "Se", "Se", "W", "Se", "Se", "W", "Se", "Se", "W", "Se", "Se", "W", "Se", "Se", "Pb", "Pb", "Pb", "Pb", "Pb", "Pb", "Pb", "Pb", "Pb", "Pb", "Pb", "Pb", "Pb", "Pb", "Pb", "Pb", "Pb", "Pb", "Pb", "Pb", "Pb", "Pb", "Pb", "Pb", "Pb", "Pb", "Pb", "Pb", "Pb", "Pb", "Pb", "Pb", "Pb", "Pb", "Pb", "Pb", "Pb", "Pb", "Pb", "Pb", "Pb", "Pb", "Pb", "Pb", "Pb", "Pb", "Pb", "Pb", "Pb", "Pb", "Pb", "Pb", "Pb", "Pb", "Pb", "Pb", "Pb", "Pb", "Pb", "Pb", "Pb", "Pb", "Pb", "Pb", "Pb", "Pb", "Pb", "Pb", "Pb", "Pb", "Pb", "Pb", "Pb", "Pb", "Pb", "Pb", "Pb", "Pb", "Pb", "Pb"], "positions_A": [[6.445, -22.882, 21.851], [6.447, -20.978, 23.519], [6.447, -20.977, 20.192], [4.797, -20.024, 21.855], [4.798, -18.119, 23.52], [4.796, -18.119, 20.192], [3.148, -17.165, 21.856], [3.147, -15.26, 23.518], [3.144, -15.264, 20.184], [1.497, -14.308, 21.852], [1.495, -12.405, 23.517], [1.499, -12.406, 20.183], [13.043, -28.592, 21.856], [13.042, -26.688, 23.519], [13.045, -26.693, 20.184], [11.394, -25.737, 21.85], [11.393, -23.833, 23.516], [11.4, -23.836, 20.181], [9.746, -22.882, 21.849], [9.743, -20.977, 23.515], [9.745, -20.977, 20.186], [8.094, -20.023, 21.85], [8.094, -18.118, 23.514], [8.092, -18.119, 20.184], [6.443, -17.164, 21.848], [6.442, -15.262, 23.514], [6.442, -15.26, 20.181], [4.792, -14.309, 21.848], [4.794, -12.408, 23.519], [4.795, -12.403, 20.186], [3.144, -11.454, 21.853], [3.145, -9.55, 23.524], [3.148, -9.546, 20.199], [14.692, -25.738, 21.85], [14.69, -23.834, 23.518], [14.696, -23.833, 20.186], [13.042, -22.882, 21.85], [13.04, -20.976, 23.517], [13.042, -20.976, 20.192], [11.39, -20.022, 21.85], [11.39, -18.118, 23.515], [11.392, -18.118, 20.188], [9.74, -17.165, 21.847], [9.743, -15.264, 23.514], [9.743, -15.26, 20.185], [8.091, -14.311, 21.85], [8.095, -12.408, 23.521], [8.095, -12.406, 20.194], [6.444, -11.456, 21.856], [6.447, -9.55, 23.524], [6.447, -9.55, 20.202], [4.796, -8.596, 21.86], [4.796, -6.69, 23.524], [4.796, -6.693, 20.197], [16.339, -22.881, 21.857], [16.339, -20.975, 23.522], [16.341, -20.975, 20.2], [14.688, -20.022, 21.854], [14.691, -18.117, 23.517], [14.693, -18.118, 20.191], [13.04, -17.165, 21.85], [13.043, -15.263, 23.516], [13.045, -15.264, 20.185], [0.055, -0.024, 16.866], [-2.504, -4.273, 16.871], [0.925, -3.426, 16.883], [-1.519, -7.658, 16.886], [1.867, -6.795, 16.893], [5.254, -5.892, 16.892], [-0.635, -11.063, 16.886], [2.779, -10.182, 16.891], [6.182, -9.285, 16.895], [3.709, -13.573, 16.882], [7.118, -12.654, 16.878], [10.56, -11.812, 16.88], [4.616, -16.979, 16.876], [8.005, -16.047, 16.86], [11.452, -15.189, 16.87], [8.965, -19.461, 16.872], [12.68, -13.034, 14.469], [10.206, -17.32, 14.469], [-1.237, -2.143, 14.469], [-3.711, -6.428, 14.469], [-0.309, -5.535, 14.469], [3.093, -4.642, 14.469], [-2.783, -9.82, 14.469], [0.618, -8.928, 14.469], [4.02, -8.035, 14.469], [1.546, -12.32, 14.469], [4.948, -11.427, 14.469], [8.35, -10.534, 14.469], [7.422, -7.142, 14.469], [5.876, -14.82, 14.469], [9.278, -13.927, 14.469], [6.804, -18.212, 14.469], [10.515, -11.784, 11.949], [8.041, -16.07, 11.949], [11.443, -15.177, 11.949], [8.968, -19.462, 11.949], [-2.474, -4.285, 11.949], [0.928, -3.392, 11.949], [-4.948, -8.57, 11.949], [-1.546, -7.678, 11.949], [1.856, -6.785, 11.949], [-0.618, -11.07, 11.949], [2.783, -10.177, 11.949], [6.185, -9.285, 11.949], [5.257, -5.892, 11.949], [3.711, -13.57, 11.949], [7.113, -12.677, 11.949], [4.639, -16.962, 11.949], [8.35, -10.534, 9.358], [5.876, -14.82, 9.358], [9.278, -13.927, 9.358], [6.804, -18.212, 9.358], [10.206, -17.32, 9.358], [-1.237, -2.143, 9.358], [12.68, -13.034, 9.358], [-3.711, -6.428, 9.358], [-0.309, -5.535, 9.358], [-2.783, -9.82, 9.358], [0.618, -8.928, 9.358], [4.02, -8.035, 9.358], [3.093, -4.642, 9.358], [1.546, -12.32, 9.358], [4.948, -11.427, 9.358], [2.474, -15.712, 9.358], [6.185, -9.285, 7.0], [3.711, -13.57, 7.0], [7.113, -12.677, 7.0], [4.639, -16.962, 7.0], [8.041, -16.07, 7.0], [11.443, -15.177, 7.0], [10.515, -11.784, 7.0], [8.968, -19.462, 7.0], [-2.474, -4.285, 7.0], [0.0, 0.0, 7.0], [-1.546, -7.678, 7.0], [1.856, -6.785, 7.0], [0.928, -3.392, 7.0], [-0.618, -11.07, 7.0], [2.783, -10.177, 7.0], [5.257, -5.892, 7.0]]}, "structure_after_dft": {"cell_A": [[-4.948, -8.57, 0.0], [14.844, -14.284, 0.0], [0.0, 0.0, 30.524]], "symbols": ["W", "Se", "Se", "W", "Se", "Se", "W", "Se", "Se", "W", "Se", "Se", "W", "Se", "Se", "W", "Se", "Se", "W", "Se", "Se", "W", "Se", "Se", "W", "Se", "Se", "W", "Se", "Se", "W", "Se", "Se", "W", "Se", "Se", "W", "Se", "Se", "W", "Se", "Se", "W", "Se", "Se", "W", "Se", "Se", "W", "Se", "Se", "W", "Se", "Se", "W", "Se", "Se", "W", "Se", "Se", "W", "Se", "Se", "Pb", "Pb", "Pb", "Pb", "Pb", "Pb", "Pb", "Pb", "Pb", "Pb", "Pb", "Pb", "Pb", "Pb", "Pb", "Pb", "Pb", "Pb", "Pb", "Pb", "Pb", "Pb", "Pb", "Pb", "Pb", "Pb", "Pb", "Pb", "Pb", "Pb", "Pb", "Pb", "Pb", "Pb", "Pb", "Pb", "Pb", "Pb", "Pb", "Pb", "Pb", "Pb", "Pb", "Pb", "Pb", "Pb", "Pb", "Pb", "Pb", "Pb", "Pb", "Pb", "Pb", "Pb", "Pb", "Pb", "Pb", "Pb", "Pb", "Pb", "Pb", "Pb", "Pb", "Pb", "Pb", "Pb", "Pb", "Pb", "Pb", "Pb", "Pb", "Pb", "Pb", "Pb", "Pb", "Pb", "Pb", "Pb", "Pb", "Pb"], "positions_A": [[6.448, -22.88, 21.86], [6.453, -20.976, 23.528], [6.45, -20.975, 20.194], [4.802, -20.023, 21.869], [4.803, -18.115, 23.532], [4.797, -18.12, 20.196], [3.152, -17.163, 21.869], [3.149, -15.255, 23.528], [3.147, -15.263, 20.186], [1.5, -14.306, 21.86], [1.496, -12.402, 23.524], [1.502, -12.404, 20.18], [13.046, -28.59, 21.865], [13.045, -26.682, 23.523], [13.046, -26.691, 20.181], [11.396, -25.735, 21.854], [11.396, -23.83, 23.52], [11.398, -23.831, 20.179], [9.748, -22.878, 21.854], [9.747, -20.975, 23.523], [9.746, -20.972, 20.184], [8.099, -20.02, 21.859], [8.096, -18.115, 23.524], [8.092, -18.114, 20.185], [6.446, -17.162, 21.859], [6.445, -15.259, 23.524], [6.444, -15.257, 20.182], [4.796, -14.306, 21.857], [4.795, -12.407, 23.53], [4.801, -12.399, 20.188], [3.148, -11.453, 21.862], [3.146, -9.55, 23.534], [3.153, -9.542, 20.203], [14.694, -25.735, 21.854], [14.69, -23.833, 23.525], [14.699, -23.827, 20.184], [13.045, -22.878, 21.856], [13.04, -20.974, 23.525], [13.044, -20.968, 20.191], [11.393, -20.019, 21.858], [11.392, -18.114, 23.523], [11.39, -18.113, 20.188], [9.742, -17.162, 21.857], [9.745, -15.26, 23.525], [9.744, -15.257, 20.185], [8.095, -14.308, 21.86], [8.099, -12.408, 23.533], [8.1, -12.4, 20.199], [6.448, -11.455, 21.871], [6.451, -9.548, 23.538], [6.45, -9.549, 20.211], [4.8, -8.594, 21.876], [4.8, -6.684, 23.533], [4.797, -6.696, 20.199], [16.342, -22.88, 21.867], [16.342, -20.971, 23.531], [16.342, -20.973, 20.205], [14.691, -20.019, 21.865], [14.694, -18.112, 23.525], [14.69, -18.118, 20.189], [13.043, -17.163, 21.858], [13.047, -15.259, 23.523], [13.045, -15.26, 20.184], [0.008, -0.003, 16.819], [-2.47, -4.291, 16.817], [0.938, -3.396, 16.819], [-1.538, -7.685, 16.819], [1.861, -6.789, 16.817], [5.249, -5.895, 16.824], [-0.607, -11.076, 16.83], [2.785, -10.171, 16.821], [6.192, -9.286, 16.814], [3.681, -13.553, 16.84], [7.096, -12.687, 16.822], [10.519, -11.785, 16.812], [4.636, -16.938, 16.824], [8.03, -16.065, 16.841], [11.437, -15.188, 16.825], [8.969, -19.453, 16.827], [12.68, -13.034, 14.461], [10.206, -17.32, 14.461], [-1.237, -2.143, 14.461], [-3.711, -6.428, 14.461], [-0.309, -5.535, 14.461], [3.093, -4.642, 14.461], [-2.783, -9.82, 14.461], [0.618, -8.928, 14.461], [4.02, -8.035, 14.461], [1.546, -12.32, 14.461], [4.948, -11.427, 14.461], [8.35, -10.534, 14.461], [7.422, -7.142, 14.461], [5.876, -14.82, 14.461], [9.278, -13.927, 14.461], [6.804, -18.212, 14.461], [10.515, -11.784, 11.945], [8.041, -16.07, 11.945], [11.443, -15.177, 11.945], [8.968, -19.462, 11.945], [-2.474, -4.285, 11.945], [0.928, -3.392, 11.945], [-4.948, -8.57, 11.945], [-1.546, -7.678, 11.945], [1.856, -6.785, 11.945], [-0.618, -11.07, 11.945], [2.783, -10.177, 11.945], [6.185, -9.285, 11.945], [5.257, -5.892, 11.945], [3.711, -13.57, 11.945], [7.113, -12.677, 11.945], [4.639, -16.962, 11.945], [8.35, -10.534, 9.367], [5.876, -14.82, 9.367], [9.278, -13.927, 9.367], [6.804, -18.212, 9.367], [10.206, -17.32, 9.367], [-1.237, -2.143, 9.367], [12.68, -13.034, 9.367], [-3.711, -6.428, 9.367], [-0.309, -5.535, 9.367], [-2.783, -9.82, 9.367], [0.618, -8.928, 9.367], [4.02, -8.035, 9.367], [3.093, -4.642, 9.367], [1.546, -12.32, 9.367], [4.948, -11.427, 9.367], [2.474, -15.712, 9.367], [6.185, -9.285, 7.046], [3.711, -13.57, 7.046], [7.113, -12.677, 7.046], [4.639, -16.962, 7.046], [8.041, -16.07, 7.046], [11.443, -15.177, 7.046], [10.515, -11.784, 7.046], [8.968, -19.462, 7.046], [-2.474, -4.285, 7.046], [0.0, 0.0, 7.046], [-1.546, -7.678, 7.046], [1.856, -6.785, 7.046], [0.928, -3.392, 7.046], [-0.618, -11.07, 7.046], [2.783, -10.177, 7.046], [5.257, -5.892, 7.046]]}}], "run_times": ["starting structure from the learned potential PET-MAD, 2 runs (127 to 143 atoms): 49 to 58 s each on 16 vCPUs (AMD EPYC).", "r²SCAN+rVV10 relaxation in our DFT code, 2 runs (127 to 143 atoms): 1,245 to 1,284 s each on 60 vCPUs (AMD EPYC, Intel Xeon).", "r²SCAN+rVV10 single point in our DFT code, 2 runs (127 to 143 atoms): 192 to 349 s each on 60 vCPUs (AMD EPYC).", "r²SCAN+rVV10 single points on the whole and its two parts in our DFT code (127 atoms): 266 s on 60 vCPUs (Intel Xeon).", "r²SCAN+rVV10 single points on the whole and its two parts in our DFT code (143 atoms): 357 s on 60 vCPUs (AMD EPYC)."]}